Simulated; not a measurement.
{"formula": "Ga4GeSb2Te", "space_group": "I-42m", "property": "point defect", "of": {"defect": "Cr on Ga's site"}, "method": {"name": "r²SCAN+rVV10 supercell at one k-point, searched from several starting structures in PBEsol, corrected for its size, and set against HSE06's band edges", "program": "VASP 6.6.1, with our DFT code for the band edges and the permittivity, and pydefect 0.10.1 for the correction", "known_error": "Twenty-nine levels of Ti to Cu, nearly all in tetrahedral semiconductors, were 0.2 eV from measured ones on average, but both in gaps of over 3.5 eV were 0.8 too high; formation energies were 0.5 eV off for Schottky and Frenkel pairs, nearly all in halides, and a like calculation of neutral oxygen vacancies was 0.8 eV off."}, "notes": ["Charges from +3 to −3 were calculated, in a supercell of 48 atoms whose images lie 11.3 Å apart. There, at one mean-value k-point, away from Γ, VASP relaxed 39 defect structures with PBEsol, and then, with r²SCAN+rVV10, the best at each charge that the defect held. A relaxation stops, often at its first step in the second functional, once it is predicted to gain under 4 meV more in the first or 8 meV in the second, and that gain is counted. One that runs out of steps may have up to 50 meV left. The size correction (after Kumagai and Oba) uses a static permittivity of 16.1 to 16.5 by axis.", "Where Cr has a partly filled d or f shell, its levels are less sure, since r²SCAN misplaces such a shell.", "Only the nearest neighbours are listed, so longer bonds may be left out.", "The remaining notes are on the crystal's structure and ground state.", "The ground state's two gaps alone don't show whether spin–orbit coupling has inverted the bands.", "Without spin–orbit coupling, a narrow gap in r²SCAN+rVV10 of a compound of Sb, Te, Hg or Tl can be too wide as well as too narrow.", "With spin–orbit coupling a gap in r²SCAN+rVV10 is usually too narrow, unless the bands are inverted, so it needn't be nearer the real one than the gap without."], "caution": "Some of these results are doubtful; see the notes after them.", "structure": {"cell": {"a": 6.022, "c": 12.047}, "sites": [["Ga", "8i", 0.228, 0.228, 0.1223], ["Ge", "2a", 0, 0, 0], ["Sb", "4d", 0, 0.5, 0.25], ["Te", "2b", 0, 0, 0.5]], "relaxed_in": "r²SCAN+rVV10", "starting_structure": "a calculated one, made by putting other elements into a structure from the Materials Project or the Crystallography Open Database and relaxing it with the learned potential PET-OMat"}, "values": {"host_band_gap_eV": 0.91, "stable_charges": [0, -1], "transition_levels": [{"charges": "0/-1", "above_valence_band_eV": 0.45, "below_conduction_band_eV": 0.47}], "formation_energy_with_fermi_level_at_valence_band_top_eV": {"+1": 1.91, "0": 1.65, "-1": 2.1, "-2": 3.09}, "formation_energy_with_fermi_level_in_mid_gap_eV": 1.64, "growth_for_these_energies": {"favours_the_defect": "most", "chemical_potentials_from_elements_at_0_K_eV": {"Cr": -0.28, "Ga": -0.06}, "in_equilibrium_with": ["the phases into which the crystal would decompose, in its place", "solid Ga₂GeTe from Alexandria", "solid CrGa₄ from the Materials Project", "solid GaGeTe from the Materials Project"]}, "unpaired_electrons": {"0": 3, "-1": 4}, "capture_of_a_carrier": {"charge_before": 0, "captures": "electron", "zero_phonon_line_eV": 0.47, "relaxation_energy_eV": 0.13, "mean_phonon_energy_meV": 18, "huang_rhys_factor": 7.4, "classical_barrier_to_nonradiative_capture_eV": 0.21, "emission_peak_if_radiative_eV": 0.33, "emission_width_at_300_K_eV": 0.2}}, "ground_state": {"method": "r²SCAN+rVV10", "program": "our DFT code", "energy_above_hull_meV_per_atom": 5, "magnetic_order": "none"}, "notes_on_the_results": {"notes": ["Aligned by the mean electrostatic potential, HSE06's valence-band top lies 0.13 eV below r²SCAN+rVV10's, and its conduction-band bottom 0.23 eV above r²SCAN+rVV10's, whose gap is 0.55 eV with the supercell's settings. These values leave out spin–orbit coupling, which narrows the ground state's gap by 0.19 eV. Unless it is said below, a deep level stays put while those edges move, so its depth changes by that edge's shift.", "No positive state was found to be stable in the gap (though the crossing (+1/0) lies only 0.26 eV inside the valence band).", "At a charge of 0, with three unpaired electrons and 84% of the atoms' spin on one Cr, it has 1 Ge at 2.48 Å, 2 Sb at 2.66 Å and 1 Te at 2.68 Å, where Ga had 1 Ge at 2.44 Å, 2 Sb at 2.63 Å and 1 Te at 2.75 Å, and lies 0.3 Å off the site. At a charge of −1, with four unpaired electrons and 88% of the atoms' spin on one Cr, it has 1 Ge at 2.48 Å, 2 Sb at 2.65 Å and 1 Te at 2.69 Å, where Ga had 1 Ge at 2.44 Å, 2 Sb at 2.63 Å and 1 Te at 2.75 Å, and lies 0.3 Å off the site.", "These energies put the crystal 5 meV per atom above its competing phases of other formulas, which is within the functional's error, so it is taken as level with them, which narrows the chemical potentials' range or fixes them.", "At a charge of 0 the defect can capture an electron from the conduction-band bottom, which frees 0.47 eV. The atoms then move, by 2.7 amu^½ Å in mass-weighted distance, and give 0.13 eV to phonons, so the emission peaks at 0.33 eV. Of that relaxation, 0.03 eV is the correction for the cell's size, mostly for the ions' polarisation beyond it. The motion and its forces are only those within the cell. By the forces that set off that motion, the phonons' mean energy is 18 meV, and so the Huang–Rhys factor is 7.4. That makes the band 0.12 eV wide at half its height in the cold, and 0.20 eV at 300 K. The two states' parabolas cross 0.21 eV up, which is the classical barrier to capture without light. Any error in HSE06's gap passes into these energies. Stiff modes rule the phonons' mean energy, so the Huang–Rhys factor is a lower bound. This isn't the light of a transition within Cr's own d or f shells, which wasn't calculated. In our tests in GaN, this method's emission peaks were 0.15 to 0.9 eV too low.", "With the Fermi level at the valence-band top, the formation energy is 4.50 eV at a charge of +3 and 6.90 eV at −3. By these runs those charges are never stable, and in a larger cell the defect may not keep them."]}, "run_times": {"this_property": ["Our DFT code, r²SCAN single point, 2 runs (8 atoms): 8 s (75 k-points) and 9 s (200 k-points) on 4 vCPUs (Intel Xeon).", "Our DFT code, r²SCAN single point with band energies, 3 runs (8 atoms, 5×5×5 k-mesh): from 9 s (bands at 4 k-points) to 20 s (bands at 70 k-points) on 4 vCPUs (Intel Xeon), summing to 39 s.", "Our DFT code, HSE06 single point with band energies (8 atoms, 75 k-points, bands at 1 k-point): 53 s on 16 vCPUs (AMD EPYC).", "Our DFT code, r²SCAN DFPT Γ-point phonons, permittivity and Born charges with their ground state (8 atoms, 200 k-points, further k-points of its own for the field's response): 2.4 min on 16 vCPUs (Intel Xeon).", "pydefect, finite-size charge corrections, 44 runs: 2 to 3 s each on 4 vCPUs (AMD EPYC), summing to 98 s.", "Its runs, timed or not, include those on the perfect crystal, and any on an element, but not those behind its hull of competing phases."]}}